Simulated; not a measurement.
{"subject": "A step of wet etching: the Si–N bond of Si(NH₂)(OH)₂–NHSiH₃, attacked in water by water, helped by H₃PO₄, with 3 further water molecules", "context": "The cluster is a free molecule that stands for one site of silicon nitride, with no lattice to hold it. The etchant is met in hot phosphoric acid. Clusters and etchants are crossed systematically, so this needn't be a workable etch, and one step's rate isn't a film's etch rate.", "cluster_smiles": "N[Si:1](O)(O)[NH:2][SiH3]", "etchant_smiles": "[OH2:3].OP(O)(O)=O", "numbered_atoms": "1 is the centre, 2 leaves it, and 3 or an atom like it attacks. Protons on N, O, S and halogens are free to move, so the names are of the starting forms.", "total_charge": 0, "method": {"search": "A learned potential (OrbMol-v2), with a correction for the solvent that we fitted to DFT, searched at random for the complexes, intermediates and saddles, with protons passing directly or by way of the other molecules. It kept only paths on which the named etchant breaks the named bond, though a water may bind the centre too, and which leave the cluster's other bonds whole. So an attack by another of the molecules, on another bond or on a capping group may be faster. Most of that search ran on a quicker network that we taught to copy the potential, which then refined the lowest. All structures are closed shells, so no path by way of radicals, or of the solid's own electrons and holes, was searched.", "structures_and_vibrations": "B3LYP-D4 in PySCF, in a C-PCM continuum of water with SMD's radii (but at least 2 Å for metals), then converged the lowest candidates, followed each saddle downhill to both its ends by relaxations in short steps, and gave the vibrations, by differences of its forces. Its basis is def2-SVP on H to F, and def2-TZVP on heavier atoms without the main groups' f functions, with diffuse functions on N, chalcogens and halogens. Every structure, vibration and energy here is from DFT or beyond. ", "energies": "Final energies are single points by PySCF, in the def2-TZVPD basis with density fitting, in SMD's continuum of water at 25 °C, with SMD18's radii for Br and I and at least 2 Å for each metal. Elements past Kr have def2's scalar-relativistic core potentials, and there is no other relativity, no spin–orbit coupling and no counterpoise correction. The second continuum is C-PCM, with 1.2 times the van der Waals radii (1.32 Å for H, and at least 2.4 Å for metals) and no surface tensions. The values in a vacuum are on the same structures. There most ions with two or more negative charges don't bind their last electrons, which only the basis holds in. CCSD(T) is a composite estimate of its basis limit in a vacuum, with ωB97M-V's solvation energy added: Hartree–Fock in quadruple zeta, MP2's correlation extrapolated from triple and quadruple zeta (both by PySCF), and Psi4's DLPNO-CCSD(T) less its local MP2 in triple zeta, with its normal cut-offs, but for a tight one on pairs and looser ones on triples. The bases are jun-cc-pV(n+d)Z for H, B to F and Al to Cl, cc-pwCVnZ for the d block, and aug-cc-pwCVnZ less its highest diffuse shell for the heavier p block, with core potentials from Cu on. The d block's outer cores and the heavier p block's d shells are correlated, and other cores are frozen. On 14 small reactions of ours, the local approximation was 0.014 eV (0.6% of their mean size) from canonical CCSD(T) on average, and at most 0.04 eV (3%), and bound every complex a little too weakly.", "charges_and_bond_orders": "Charges, Wiberg's bond orders (both in intrinsic atomic orbitals) and frontier levels are ωB97M-V's in SMD. Atoms are numbered by their lines in that point's own structure, and angles are in degrees.", "free_energies": "A free energy adds to each method's energy the zero-point and thermal terms of a rigid rotor and harmonic oscillator, with Grimme's free-rotor entropy for soft modes, at 1 mol/L. Each state is the lowest arrangement that was found for it, with no symmetry number or entropy of conformers, so values are for one bond. Changes of conformer and of hydrogen bonds, the moves of protons away from an intermediate's centre or within the reactants' and products' complexes, and a metal's uptake of water are all taken to be fast.", "barriers_and_rates": "The barrier is the largest rise in free energy along the path, from the separate reactants, their complex, or any intermediate that is reached before that rise's top. B3LYP-D4, with estimated thermal terms, judges which minima off the path are so reached. But where such a minimum seemed deep enough to raise the barrier, and its way in lay within about 30 kJ/mol of that top, ωB97M-V at 25 °C settles it for all methods. Every method's barrier is along the path that is lowest by ωB97M-V, which needn't be its own lowest. Rates are Eyring's, with no tunnelling or recrossing. The continuum is that of pure water at 25 °C at every temperature, which is a rough stand-in for a hot or concentrated bath, and its own entropy is counted in the energy. Bringing molecules together costs a gas's entropy here, so a barrier from the separate reactants probably grows too fast with temperature, by roughly 15 kJ/mol in 100 K, and these rates give no reliable activation energy. One sort of minimum off the path doesn't count towards the barrier: one with another of the molecules on its centre, if breaking the named bond from there was found to be clearly easier than returning to the path."}, "known_errors": "These calculations missed their check against measurements, in every method. On 31 measured rates of molecules in water, ωB97M-V's barriers are 13 kJ/mol (17%) off on average, which is over a hundredfold in rate. It orders 49 of 53 clearly different pairs of molecules' rates rightly, but its differences are about as far off as the measured ones are large. Against 19 etch rates of Si, Ge and their compounds, each taken as one site's barrier, it's 27 kJ/mol (30%) off, and orders only 16 of 21 clear pairs rightly, so it doesn't predict selectivities. Its 22 activation energies are 30 kJ/mol (51%) too low on average. No molecule tested an oxidation, fluoride's attack on Si, or any bond of Si or Ge but Si–O, and nothing tested HfO₂, ZrO₂, a low-k film or any III–V compound but AlN. For Si–N bonds, ωB97M-V's barriers are 38 kJ/mol (40%) too low on average against six etch rates of silicon nitride, and they wrongly make it faster than silica in dilute HF. Water's own path also runs in such a bath, so a barrier above water's doesn't mean that this etchant slows the step. In our own tests, three new searches in place of the one, with an earlier and less thorough way of following them up, moved 102 barriers by 4 kJ/mol (6%) on average, 13 of them by over 10, and by at most 26. Converging and vibrating the structures again in a triple-zeta basis on every atom moved 21 smaller cases' barriers by 1.2 kJ/mol (1.4%) on average, and by at most 4. The forces leave out the grid's response. Adding it, on a finer grid, moved 34 structures' free energies by 0.3 kJ/mol on average (0.4% of a typical barrier), and by at most 3.", "separate_reactants": {"about": "The zero of every level is the cluster alone at 1 mol/L, and the etchant together with its waters at 1 mol/L, each in the continuum.", "cluster": {"centre": "Si2", "centre's_charge": 1.86, "centre's_neighbours": [{"atoms": "Si2–N5", "group": "NH(Si), which leaves", "length_ang": 1.712, "bond_order": 0.77, "charge": -1.21, "hydrogen_bonds_accepted": 0}, {"atoms": "Si2–N1", "group": "NH₂", "length_ang": 1.702, "bond_order": 0.82, "charge": -1.06, "hydrogen_bonds_accepted": 0, "angle_from_the_leaving_atom": 106}, {"atoms": "Si2–O3", "group": "OH", "length_ang": 1.654, "bond_order": 0.73, "charge": -0.92, "hydrogen_bonds_accepted": 0, "angle_from_the_leaving_atom": 109}, {"atoms": "Si2–O4", "group": "OH", "length_ang": 1.652, "bond_order": 0.73, "charge": -0.92, "hydrogen_bonds_accepted": 0, "angle_from_the_leaving_atom": 116}], "highest_filled_eV": -9.801, "lowest_empty_eV": 0.714}, "etchant_with_its_waters": {"molecules": "H₃PO₄ + 4 H₂O", "highest_filled_eV": -11.133}}, "mechanism": "associative: the centre takes a new group, and the bond breaks afterwards", "lowest_path_found": [{"point": "the reactants' complex", "molecules": "Si₂H₉N₂O₂⁺ + H₂PO₄⁻ + 4 H₂O", "free_energy_at_25_C_kJ_per_mol": {"ωB97M-V": -13.5, "PBE0-D3(BJ)": -24.0, "r²SCAN-D4": -23.1, "LC-ωPBE-D3(BJ)": -18.6, "ωB97M-V in C-PCM": -13.1}, "energy_without_thermal_terms_by_ωB97M-V_kJ_per_mol": -80.3, "centre": "Si2", "centre's_charge": 1.88, "centre's_neighbours": [{"atoms": "Si2–N5", "group": "NH(Si), which leaves", "length_ang": 1.69, "bond_order": 0.83, "charge": -1.2, "hydrogen_bonds_accepted": 0}, {"atoms": "Si2–N1", "group": "NH₃", "length_ang": 1.838, "bond_order": 0.53, "charge": -0.81, "hydrogen_bonds_accepted": 0, "angle_from_the_leaving_atom": 110}, {"atoms": "Si2–O3", "group": "OH", "length_ang": 1.614, "bond_order": 0.81, "charge": -0.93, "hydrogen_bonds_accepted": 0, "angle_from_the_leaving_atom": 109}, {"atoms": "Si2–O4", "group": "OH", "length_ang": 1.617, "bond_order": 0.82, "charge": -0.93, "hydrogen_bonds_accepted": 0, "angle_from_the_leaving_atom": 111}]}, {"point": "saddle 1", "what": "Between the two ends of its descents, Si2–O7 forms.", "unstable_mode_per_cm": "58i", "that_mode_mostly_changes": ["Si2–O7"], "free_energy_at_25_C_kJ_per_mol": {"ωB97M-V": 15.7, "PBE0-D3(BJ)": 14.7, "r²SCAN-D4": 9.4, "LC-ωPBE-D3(BJ)": 16.4, "ωB97M-V in C-PCM": 16.6}, "energy_without_thermal_terms_by_ωB97M-V_kJ_per_mol": -57.3, "centre": "Si2", "centre's_charge": 1.87, "centre's_neighbours": [{"atoms": "Si2–N5", "group": "NH(Si), which leaves", "length_ang": 1.696, "bond_order": 0.81, "charge": -1.2, "hydrogen_bonds_accepted": 0}, {"atoms": "Si2–N1", "group": "NH₃", "length_ang": 1.864, "bond_order": 0.52, "charge": -0.78, "hydrogen_bonds_accepted": 0, "angle_from_the_leaving_atom": 101}, {"atoms": "Si2–O3", "group": "OH", "length_ang": 1.617, "bond_order": 0.82, "charge": -0.92, "hydrogen_bonds_accepted": 0, "angle_from_the_leaving_atom": 121}, {"atoms": "Si2–O4", "group": "OH", "length_ang": 1.617, "bond_order": 0.79, "charge": -0.9, "hydrogen_bonds_accepted": 1, "angle_from_the_leaving_atom": 114}, {"atoms": "Si2–O7", "group": "OH₂", "length_ang": 2.788, "bond_order": 0.08, "charge": -0.79, "hydrogen_bonds_accepted": 0, "angle_from_the_leaving_atom": 79}]}, {"point": "intermediate 1", "what": "an adduct", "molecules": "Si₂H₁₁N₂O₃⁺ + H₂PO₄⁻ + 3 H₂O", "free_energy_at_25_C_kJ_per_mol": {"ωB97M-V": -6.3, "PBE0-D3(BJ)": -9.9, "r²SCAN-D4": -15.2, "LC-ωPBE-D3(BJ)": -10.2, "ωB97M-V in C-PCM": -7.6}, "energy_without_thermal_terms_by_ωB97M-V_kJ_per_mol": -88.3, "centre": "Si2", "centre's_charge": 1.81, "centre's_neighbours": [{"atoms": "Si2–N5", "group": "NH(Si), which leaves", "length_ang": 1.722, "bond_order": 0.78, "charge": -1.19, "hydrogen_bonds_accepted": 0}, {"atoms": "Si2–N1", "group": "NH₃", "length_ang": 1.955, "bond_order": 0.44, "charge": -0.76, "hydrogen_bonds_accepted": 0, "angle_from_the_leaving_atom": 91}, {"atoms": "Si2–O3", "group": "OH", "length_ang": 1.661, "bond_order": 0.73, "charge": -0.92, "hydrogen_bonds_accepted": 0, "angle_from_the_leaving_atom": 123}, {"atoms": "Si2–O4", "group": "OH", "length_ang": 1.662, "bond_order": 0.71, "charge": -0.9, "hydrogen_bonds_accepted": 1, "angle_from_the_leaving_atom": 120}, {"atoms": "Si2–O7", "group": "OH₂", "length_ang": 1.886, "bond_order": 0.42, "charge": -0.71, "hydrogen_bonds_accepted": 0, "angle_from_the_leaving_atom": 89}]}, {"point": "saddle 2", "what": "Between the two ends of its descents, H24 moves from O7 to O8.", "unstable_mode_per_cm": "607i", "that_mode_mostly_changes": ["O8–H24", "O7–H24"], "free_energy_at_25_C_kJ_per_mol": {"ωB97M-V": 6.1, "PBE0-D3(BJ)": -0.1, "r²SCAN-D4": -5.2, "LC-ωPBE-D3(BJ)": -0.4, "ωB97M-V in C-PCM": 9.5}, "energy_without_thermal_terms_by_ωB97M-V_kJ_per_mol": -69.3, "centre": "Si2", "centre's_charge": 1.81, "centre's_neighbours": [{"atoms": "Si2–N5", "group": "NH(Si), which leaves", "length_ang": 1.754, "bond_order": 0.71, "charge": -1.17, "hydrogen_bonds_accepted": 1}, {"atoms": "Si2–N1", "group": "NH₃", "length_ang": 1.956, "bond_order": 0.46, "charge": -0.77, "hydrogen_bonds_accepted": 0, "angle_from_the_leaving_atom": 92}, {"atoms": "Si2–O3", "group": "OH", "length_ang": 1.665, "bond_order": 0.74, "charge": -0.91, "hydrogen_bonds_accepted": 0, "angle_from_the_leaving_atom": 123}, {"atoms": "Si2–O4", "group": "OH", "length_ang": 1.666, "bond_order": 0.71, "charge": -0.88, "hydrogen_bonds_accepted": 1, "angle_from_the_leaving_atom": 117}, {"atoms": "Si2–O7", "group": "OH₂", "length_ang": 1.838, "bond_order": 0.47, "charge": -0.76, "hydrogen_bonds_accepted": 0, "angle_from_the_leaving_atom": 88}], "other_changing_bonds": [{"atoms": "O7–H24", "length_ang": 1.19, "bond_order": 0.43}, {"atoms": "O8–H24", "length_ang": 1.223, "bond_order": 0.41}]}, {"point": "intermediate 2", "what": "an adduct", "molecules": "Si₂H₁₀N₂O₃ + H₃PO₄ + 3 H₂O", "free_energy_at_25_C_kJ_per_mol": {"ωB97M-V": 1.9, "PBE0-D3(BJ)": -3.5, "r²SCAN-D4": -6.8, "LC-ωPBE-D3(BJ)": -3.6, "ωB97M-V in C-PCM": 5.1}, "energy_without_thermal_terms_by_ωB97M-V_kJ_per_mol": -77.9, "centre": "Si2", "centre's_charge": 1.81, "centre's_neighbours": [{"atoms": "Si2–N5", "group": "NH(Si), which leaves", "length_ang": 1.764, "bond_order": 0.69, "charge": -1.16, "hydrogen_bonds_accepted": 1}, {"atoms": "Si2–N1", "group": "NH₃", "length_ang": 1.98, "bond_order": 0.43, "charge": -0.77, "hydrogen_bonds_accepted": 0, "angle_from_the_leaving_atom": 89}, {"atoms": "Si2–O3", "group": "OH", "length_ang": 1.754, "bond_order": 0.57, "charge": -0.87, "hydrogen_bonds_accepted": 1, "angle_from_the_leaving_atom": 89}, {"atoms": "Si2–O4", "group": "OH", "length_ang": 1.676, "bond_order": 0.72, "charge": -0.91, "hydrogen_bonds_accepted": 0, "angle_from_the_leaving_atom": 123}, {"atoms": "Si2–O15", "group": "OH", "length_ang": 1.688, "bond_order": 0.67, "charge": -0.88, "hydrogen_bonds_accepted": 1, "angle_from_the_leaving_atom": 118}]}, {"point": "saddle 3", "what": "Between the two ends of its descents, H28 moves from O12 to N5.", "unstable_mode_per_cm": "886i", "that_mode_mostly_changes": ["N5–H28", "O12–H28"], "free_energy_at_25_C_kJ_per_mol": {"ωB97M-V": 7.1, "PBE0-D3(BJ)": -3.4, "r²SCAN-D4": -7.6, "LC-ωPBE-D3(BJ)": -2.4, "ωB97M-V in C-PCM": 6.7}, "energy_without_thermal_terms_by_ωB97M-V_kJ_per_mol": -67.4, "centre": "Si2", "centre's_charge": 1.82, "centre's_neighbours": [{"atoms": "Si2–N5", "group": "NH(Si), which leaves", "length_ang": 1.804, "bond_order": 0.61, "charge": -1.08, "hydrogen_bonds_accepted": 1}, {"atoms": "Si2–N1", "group": "NH₃", "length_ang": 1.977, "bond_order": 0.44, "charge": -0.77, "hydrogen_bonds_accepted": 0, "angle_from_the_leaving_atom": 89}, {"atoms": "Si2–O3", "group": "OH", "length_ang": 1.669, "bond_order": 0.74, "charge": -0.91, "hydrogen_bonds_accepted": 0, "angle_from_the_leaving_atom": 122}, {"atoms": "Si2–O4", "group": "OH", "length_ang": 1.669, "bond_order": 0.71, "charge": -0.88, "hydrogen_bonds_accepted": 1, "angle_from_the_leaving_atom": 116}, {"atoms": "Si2–O7", "group": "OH", "length_ang": 1.755, "bond_order": 0.57, "charge": -0.87, "hydrogen_bonds_accepted": 1, "angle_from_the_leaving_atom": 88}], "other_changing_bonds": [{"atoms": "N5–H28", "length_ang": 1.351, "bond_order": 0.36}, {"atoms": "O12–H28", "length_ang": 1.172, "bond_order": 0.46}]}, {"point": "intermediate 3", "what": "an adduct", "molecules": "Si₂H₁₁N₂O₃⁺ + H₂PO₄⁻ + 3 H₂O", "free_energy_at_25_C_kJ_per_mol": {"ωB97M-V": -25.3, "PBE0-D3(BJ)": -25.8, "r²SCAN-D4": -32.3, "LC-ωPBE-D3(BJ)": -28.3, "ωB97M-V in C-PCM": -12.7}, "energy_without_thermal_terms_by_ωB97M-V_kJ_per_mol": -114.5, "centre": "Si2", "centre's_charge": 1.84, "centre's_neighbours": [{"atoms": "Si2–N5", "group": "NH₂(Si), which leaves", "length_ang": 1.984, "bond_order": 0.42, "charge": -0.93, "hydrogen_bonds_accepted": 0}, {"atoms": "Si2–N1", "group": "NH₃", "length_ang": 1.949, "bond_order": 0.46, "charge": -0.77, "hydrogen_bonds_accepted": 0, "angle_from_the_leaving_atom": 178}, {"atoms": "Si2–O3", "group": "OH", "length_ang": 1.659, "bond_order": 0.73, "charge": -0.91, "hydrogen_bonds_accepted": 0, "angle_from_the_leaving_atom": 86}, {"atoms": "Si2–O4", "group": "OH", "length_ang": 1.663, "bond_order": 0.7, "charge": -0.88, "hydrogen_bonds_accepted": 1, "angle_from_the_leaving_atom": 86}, {"atoms": "Si2–O14", "group": "OH", "length_ang": 1.643, "bond_order": 0.75, "charge": -0.94, "hydrogen_bonds_accepted": 0, "angle_from_the_leaving_atom": 93}]}, {"point": "saddle 4", "what": "Between the two ends of its descents, Si2–N5 breaks.", "unstable_mode_per_cm": "33i", "that_mode_mostly_changes": ["Si2–N5"], "free_energy_at_25_C_kJ_per_mol": {"ωB97M-V": -7.4, "PBE0-D3(BJ)": -9.2, "r²SCAN-D4": -16.4, "LC-ωPBE-D3(BJ)": -6.9, "ωB97M-V in C-PCM": 1.4}, "energy_without_thermal_terms_by_ωB97M-V_kJ_per_mol": -85.7, "centre": "Si2", "centre's_charge": 1.9, "centre's_neighbours": [{"atoms": "Si2–N5", "group": "NH₂(Si), which leaves", "length_ang": 2.656, "bond_order": 0.14, "charge": -1.0, "hydrogen_bonds_accepted": 0}, {"atoms": "Si2–N1", "group": "NH₃", "length_ang": 1.86, "bond_order": 0.52, "charge": -0.79, "hydrogen_bonds_accepted": 0, "angle_from_the_leaving_atom": 177}, {"atoms": "Si2–O3", "group": "OH", "length_ang": 1.628, "bond_order": 0.79, "charge": -0.89, "hydrogen_bonds_accepted": 0, "angle_from_the_leaving_atom": 83}, {"atoms": "Si2–O4", "group": "OH", "length_ang": 1.63, "bond_order": 0.75, "charge": -0.88, "hydrogen_bonds_accepted": 1, "angle_from_the_leaving_atom": 78}, {"atoms": "Si2–O14", "group": "OH", "length_ang": 1.609, "bond_order": 0.82, "charge": -0.94, "hydrogen_bonds_accepted": 0, "angle_from_the_leaving_atom": 82}]}, {"point": "the products' complex", "molecules": "SiH₇NO₄ + H₂PO₄⁻ + SiH₆N⁺ + 2 H₂O", "free_energy_at_25_C_kJ_per_mol": {"ωB97M-V": -49.3, "PBE0-D3(BJ)": -51.7, "r²SCAN-D4": -59.7, "LC-ωPBE-D3(BJ)": -53.0, "ωB97M-V in C-PCM": -47.9}, "energy_without_thermal_terms_by_ωB97M-V_kJ_per_mol": -127.7, "centre": "Si2", "centre's_charge": 1.86, "centre's_neighbours": [{"atoms": "Si2–N5", "group": "NH₃(Si), which leaves", "length_ang": 5.915, "bond_order": 0, "charge": -0.81, "hydrogen_bonds_accepted": 0}, {"atoms": "Si2–N1", "group": "NH₃", "length_ang": 2.008, "bond_order": 0.4, "charge": -0.77, "hydrogen_bonds_accepted": 0}, {"atoms": "Si2–O3", "group": "OH", "length_ang": 1.653, "bond_order": 0.73, "charge": -0.95, "hydrogen_bonds_accepted": 0}, {"atoms": "Si2–O4", "group": "OH", "length_ang": 1.677, "bond_order": 0.7, "charge": -0.93, "hydrogen_bonds_accepted": 0}, {"atoms": "Si2–O7", "group": "OH", "length_ang": 1.749, "bond_order": 0.57, "charge": -0.88, "hydrogen_bonds_accepted": 1}, {"atoms": "Si2–O14", "group": "OH", "length_ang": 1.688, "bond_order": 0.66, "charge": -0.89, "hydrogen_bonds_accepted": 1}]}], "barrier": {"at_25_C_kJ_per_mol": {"ωB97M-V": 29.2, "PBE0-D3(BJ)": 38.8, "r²SCAN-D4": 32.5, "LC-ωPBE-D3(BJ)": 35.1, "ωB97M-V in C-PCM": 29.7}, "range_over_the_methods_kJ_per_mol": 9.6, "that_range_as_percent_of_ωB97M-V's_barrier": 33, "by_ωB97M-V_it_runs": "from the reactants' complex to saddle 1", "its_parts_by_ωB97M-V_kJ_per_mol": {"energy_in_a_vacuum": 66.5, "the_continuum": -43.4, "zero_point_energy": 2.2, "thermal_enthalpy": -2.7, "minus_T_times_entropy": 6.6}, "the_same_rise_by_the_structures'_B3LYP-D4_kJ_per_mol": 38.3}, "rates": [{"celsius": 25, "barrier_by_ωB97M-V_kJ_per_mol": 29.2, "log10_of_the_rate_per_second_with_1_mol_per_L_of_etchant": {"ωB97M-V": 7.7, "PBE0-D3(BJ)": 6.0, "r²SCAN-D4": 7.1, "LC-ωPBE-D3(BJ)": 6.7, "ωB97M-V in C-PCM": 7.6}, "log10_of_the_dilute_rate_constant_from_the_separate_reactants_by_ωB97M-V_L_per_mol_s": "so high that the reactants' meeting would limit it"}, {"celsius": 80, "barrier_by_ωB97M-V_kJ_per_mol": 29.9, "log10_of_the_rate_per_second_with_1_mol_per_L_of_etchant": {"ωB97M-V": 8.4, "PBE0-D3(BJ)": 7.0, "r²SCAN-D4": 7.9, "LC-ωPBE-D3(BJ)": 7.6, "ωB97M-V in C-PCM": 8.4}}, {"celsius": 160, "barrier_by_ωB97M-V_kJ_per_mol": 43.5, "log10_of_the_rate_per_second_with_1_mol_per_L_of_etchant": {"ωB97M-V": 7.7, "PBE0-D3(BJ)": 7.8, "r²SCAN-D4": 8.5, "LC-ωPBE-D3(BJ)": 7.6, "ωB97M-V in C-PCM": 7.6}}], "other_minima": [{"point": "intermediate 4", "what": "an adduct", "molecules": "Si₂H₁₁PN₂O₆ + 4 H₂O", "free_energy_at_25_C_kJ_per_mol": {"ωB97M-V": -29.4, "PBE0-D3(BJ)": -32.2, "r²SCAN-D4": -34.6, "LC-ωPBE-D3(BJ)": -36.2, "ωB97M-V in C-PCM": -20.1}, "energy_without_thermal_terms_by_ωB97M-V_kJ_per_mol": -115.7, "centre": "Si2", "centre's_charge": 1.85, "centre's_neighbours": [{"atoms": "Si2–N5", "group": "NH₂(Si), which leaves", "length_ang": 1.963, "bond_order": 0.45, "charge": -0.94, "hydrogen_bonds_accepted": 0}, {"atoms": "Si2–N1", "group": "NH₃", "length_ang": 1.928, "bond_order": 0.48, "charge": -0.77, "hydrogen_bonds_accepted": 0, "angle_from_the_leaving_atom": 178}, {"atoms": "Si2–O3", "group": "OH", "length_ang": 1.658, "bond_order": 0.73, "charge": -0.9, "hydrogen_bonds_accepted": 0, "angle_from_the_leaving_atom": 86}, {"atoms": "Si2–O4", "group": "OH", "length_ang": 1.654, "bond_order": 0.74, "charge": -0.9, "hydrogen_bonds_accepted": 0, "angle_from_the_leaving_atom": 93}, {"atoms": "Si2–O12", "group": "O(P)", "length_ang": 1.66, "bond_order": 0.64, "charge": -0.99, "hydrogen_bonds_accepted": 0, "angle_from_the_leaving_atom": 91}]}], "ways_into_side_wells": [{"from": "the reactants' complex", "to": "an adduct", "point": "saddle 5", "what": "Between the two ends of its descents, Si2–O8 forms.", "unstable_mode_per_cm": "125i", "that_mode_mostly_changes": ["Si2–O8"], "free_energy_at_25_C_kJ_per_mol": {"ωB97M-V": 8.2, "PBE0-D3(BJ)": 5.9, "r²SCAN-D4": 2.5, "LC-ωPBE-D3(BJ)": 5.5, "ωB97M-V in C-PCM": 11.7}, "energy_without_thermal_terms_by_ωB97M-V_kJ_per_mol": -63.1, "centre": "Si2", "centre's_charge": 1.83, "centre's_neighbours": [{"atoms": "Si2–N5", "group": "NH(Si), which leaves", "length_ang": 1.704, "bond_order": 0.8, "charge": -1.2, "hydrogen_bonds_accepted": 0}, {"atoms": "Si2–N1", "group": "NH₃", "length_ang": 1.881, "bond_order": 0.51, "charge": -0.77, "hydrogen_bonds_accepted": 0, "angle_from_the_leaving_atom": 101}, {"atoms": "Si2–O3", "group": "OH", "length_ang": 1.638, "bond_order": 0.76, "charge": -0.91, "hydrogen_bonds_accepted": 1, "angle_from_the_leaving_atom": 119}, {"atoms": "Si2–O4", "group": "OH", "length_ang": 1.628, "bond_order": 0.79, "charge": -0.92, "hydrogen_bonds_accepted": 0, "angle_from_the_leaving_atom": 120}, {"atoms": "Si2–O8", "group": "O(P)", "length_ang": 2.384, "bond_order": 0.2, "charge": -1.01, "hydrogen_bonds_accepted": 1, "angle_from_the_leaving_atom": 81}]}, {"from": "an adduct", "to": "intermediate 4", "point": "saddle 6", "what": "Between the two ends of its descents, H20 moves from O15 to N5.", "unstable_mode_per_cm": "961i", "that_mode_mostly_changes": ["N5–H20", "O15–H20"], "free_energy_at_25_C_kJ_per_mol": {"ωB97M-V": 7.2, "PBE0-D3(BJ)": 0.0, "r²SCAN-D4": -7.7, "LC-ωPBE-D3(BJ)": -2.4, "ωB97M-V in C-PCM": 13.3}, "energy_without_thermal_terms_by_ωB97M-V_kJ_per_mol": -69.7, "centre": "Si2", "centre's_charge": 1.82, "centre's_neighbours": [{"atoms": "Si2–N5", "group": "NH(Si), which leaves", "length_ang": 1.804, "bond_order": 0.61, "charge": -1.08, "hydrogen_bonds_accepted": 1}, {"atoms": "Si2–N1", "group": "NH₃", "length_ang": 1.98, "bond_order": 0.43, "charge": -0.77, "hydrogen_bonds_accepted": 0, "angle_from_the_leaving_atom": 90}, {"atoms": "Si2–O3", "group": "OH", "length_ang": 1.652, "bond_order": 0.77, "charge": -0.92, "hydrogen_bonds_accepted": 0, "angle_from_the_leaving_atom": 122}, {"atoms": "Si2–O4", "group": "OH", "length_ang": 1.67, "bond_order": 0.71, "charge": -0.88, "hydrogen_bonds_accepted": 1, "angle_from_the_leaving_atom": 116}, {"atoms": "Si2–O12", "group": "O(P)", "length_ang": 1.742, "bond_order": 0.54, "charge": -0.99, "hydrogen_bonds_accepted": 0, "angle_from_the_leaving_atom": 87}], "other_changing_bonds": [{"atoms": "N5–H20", "length_ang": 1.331, "bond_order": 0.39}, {"atoms": "O15–H20", "length_ang": 1.197, "bond_order": 0.44}]}], "net_reaction": {"about": "That bond's reaction with the neutral reagent, between separate molecules in the continuum with no explicit water, each at 1 mol/L but for water, which is pure. Against eight measured equilibria, ωB97M-V's net reactions are 28 kJ/mol (109%) too favourable for the four in which HF replaces a borate's OH, and 6 (47%) off on average for the rest.", "smiles": "N[Si](O)(O)N[SiH3] + O >> N[SiH3] + N[Si](O)(O)O", "free_energy_at_25_C_kJ_per_mol": {"ωB97M-V": -38.7, "PBE0-D3(BJ)": -35.5, "r²SCAN-D4": -41.0, "LC-ωPBE-D3(BJ)": -34.6, "CCSD(T)": -36.9, "ωB97M-V in C-PCM": -43.2}, "energy_without_thermal_terms_by_ωB97M-V_kJ_per_mol": -22.3}, "other_saddles_or_held_points": {"about": "These are the structures' own B3LYP-D4 energies, with no thermal terms, above the reactants' complex. None is on the paths above.", "list": [{"between": ["an adduct", "an adduct"], "is_a_saddle": true, "energy_kJ_per_mol": 6.2, "changing_bonds_ang": ["O–H 1.20", "O–H 1.21"]}, {"between": ["intermediate 4", "an adduct"], "is_a_saddle": true, "energy_kJ_per_mol": 27.2, "changing_bonds_ang": ["Si–O 2.53"]}, {"between": ["intermediate 3", "an adduct"], "is_a_saddle": true, "energy_kJ_per_mol": 36.5, "changing_bonds_ang": ["Si–O 2.73"]}]}, "starts_in_the_search": 10115, "doubts": ["Some of these results are doubtful; see the notes after them."], "series": ["Si–NHSiH₃, with NH₂ or OH on the centre, in which what changes is the number of OH groups on the centre", "Si(NH₂)(OH)₂–NHSiH₃ with each etchant"], "structures_ang": {"the separate cluster": ["N 1.125 -1.254 0.279", "Si 0.935 0.319 -0.343", "O 1.594 0.679 -1.817", "O 1.819 1.352 0.594", "N -0.753 0.600 -0.397", "Si -1.995 -0.100 0.591", "H 2.022 -1.561 0.650", "H 0.606 -2.039 -0.111", "H 1.221 0.232 -2.591", "H 1.634 1.355 1.545", "H -1.071 1.319 -1.048", "H -1.664 -0.005 2.036", "H -2.218 -1.538 0.284", "H -3.253 0.641 0.328"], "the reactants' complex": ["N 1.274 0.340 1.761", "Si 1.186 1.854 0.722", "O 0.565 1.335 -0.675", "O 0.319 2.896 1.603", "N 2.744 2.445 0.445", "Si 3.845 2.081 -0.856", "O 1.896 -1.833 -0.034", "O -1.379 -0.637 1.822", "P -1.657 -1.222 0.460", "O -1.504 -0.245 -0.691", "O -0.719 -2.491 0.199", "O -3.099 -1.865 0.483", "O -1.991 1.914 2.454", "O -2.317 -1.003 -3.153", "O -3.974 -2.704 -1.833", "H 1.747 -0.435 1.257", "H 1.763 0.487 2.651", "H -0.243 0.732 -0.700", "H -0.579 2.600 1.942", "H 3.089 3.126 1.124", "H 5.227 2.294 -0.363", "H 3.629 2.946 -2.044", "H 3.660 0.670 -1.269", "H -2.744 2.221 1.927", "H 2.510 -2.566 0.133", "H -3.742 -3.631 -1.996", "H 2.158 -1.473 -0.897", "H 0.244 -2.265 0.079", "H -1.875 0.957 2.213", "H -3.439 -2.219 -0.404", "H -1.949 -0.698 -2.283", "H -1.571 -1.414 -3.615", "H -3.390 -2.174 -2.437", "H 0.316 -0.025 1.975"], "saddle 1": ["N 1.158 3.313 -0.121", "Si 0.176 1.768 -0.473", "O -1.175 2.231 0.284", "O 1.093 0.656 0.258", "N 0.255 1.724 -2.167", "Si 0.267 0.410 -3.307", "O -1.396 -0.472 -1.003", "O 0.373 -1.258 1.850", "P 0.480 -2.616 1.180", "O 0.097 -3.770 2.228", "O -0.377 -2.826 -0.029", "O 2.012 -2.938 0.883", "O 3.075 -1.036 -0.626", "O -3.114 0.541 0.961", "O -1.930 -0.578 3.096", "H 2.131 3.239 -0.443", "H 1.196 3.515 0.887", "H -1.932 1.623 0.508", "H 0.739 -0.041 0.899", "H 0.248 2.645 -2.614", "H -1.067 0.087 -3.869", "H 1.123 0.841 -4.444", "H 0.859 -0.799 -2.695", "H -2.162 -0.287 -0.428", "H -1.027 -1.322 -0.664", "H 0.765 4.152 -0.568", "H 0.547 -3.699 3.087", "H 2.457 -2.251 0.295", "H 2.415 -0.331 -0.423", "H 2.931 -1.248 -1.561", "H -4.009 0.868 1.132", "H -2.792 0.117 1.804", "H -1.083 -0.861 2.662", "H -2.331 -1.397 3.423"], "intermediate 1": ["N 1.211 3.102 -0.348", "Si 0.084 1.509 -0.466", "O -1.184 2.452 0.044", "O 1.043 0.822 0.705", "N 0.475 1.304 -2.131", "Si -0.281 0.302 -3.326", "O -1.047 0.006 -0.596", "O 0.410 -1.443 2.040", "P 0.539 -2.570 1.042", "O 0.037 -3.957 1.660", "O -0.228 -2.375 -0.240", "O 2.075 -2.865 0.755", "O 3.262 -0.643 -0.048", "O -3.111 0.523 0.899", "O -1.970 -0.610 3.040", "H 2.194 2.917 -0.574", "H 1.199 3.481 0.604", "H -2.007 2.007 0.319", "H 0.720 0.037 1.216", "H 1.189 1.920 -2.518", "H -1.741 0.542 -3.451", "H 0.357 0.653 -4.623", "H -0.078 -1.150 -3.097", "H -1.917 0.076 -0.098", "H -0.696 -0.954 -0.473", "H 0.899 3.857 -0.968", "H 0.435 -4.183 2.518", "H 2.577 -2.052 0.431", "H 2.534 -0.006 0.151", "H 3.356 -0.624 -1.013", "H -3.996 0.185 0.694", "H -2.813 0.076 1.739", "H -1.115 -0.961 2.678", "H -2.412 -1.376 3.436"], "saddle 2": ["N -0.320 1.972 -1.348", "Si 0.423 0.168 -1.493", "O 0.893 0.609 -3.028", "O -1.074 -0.522 -1.256", "N 1.429 0.415 -0.077", "Si 3.152 0.097 -0.026", "O 1.194 -1.490 -1.679", "O 1.012 -3.034 0.165", "P -0.091 -2.743 1.193", "O -1.461 -2.553 0.404", "O -0.271 -3.734 2.279", "O 0.232 -1.297 1.817", "O -1.874 0.471 2.323", "O -3.063 0.868 -0.128", "O -0.310 2.582 1.490", "H 0.360 2.660 -1.685", "H -0.553 2.250 -0.378", "H 1.449 -0.011 -3.520", "H -1.829 0.045 -0.938", "H 1.199 1.262 0.449", "H 3.791 0.311 -1.349", "H 3.735 1.043 0.955", "H 3.441 -1.288 0.412", "H 1.112 -2.270 -0.785", "H 0.990 -1.972 -2.496", "H -1.161 2.100 -1.920", "H -1.385 -1.843 -0.300", "H 0.693 -0.674 1.177", "H -2.301 0.374 3.188", "H -1.209 -0.250 2.262", "H -3.900 0.388 -0.212", "H -2.766 0.712 0.800", "H -0.632 3.441 1.801", "H -0.904 1.915 1.904"], "intermediate 2": ["N -0.802 -0.092 -2.575", "Si 0.664 -0.502 -1.310", "O 1.934 -0.896 -0.165", "O 1.494 -1.024 -2.669", "N -0.442 -1.538 -0.406", "Si 0.106 -2.884 0.577", "O -3.464 0.390 -1.308", "O -1.107 2.266 0.585", "P -1.658 1.409 1.785", "O -2.040 -0.010 1.192", "O -0.503 1.198 2.825", "O -2.831 2.047 2.415", "O 2.691 2.297 0.450", "O 1.828 0.327 2.181", "O 0.651 1.151 -0.967", "H -1.041 -0.899 -3.158", "H -0.518 0.652 -3.218", "H 2.847 -0.725 -0.435", "H 2.356 -1.430 -2.504", "H -1.304 -1.777 -0.900", "H 1.126 -3.731 -0.087", "H 0.619 -2.433 1.889", "H -1.099 -3.722 0.815", "H -3.148 0.244 -0.396", "H -3.776 1.307 -1.313", "H 1.440 1.511 -0.487", "H -1.342 -0.529 0.663", "H 0.397 0.824 2.520", "H 2.419 3.197 0.686", "H 2.241 -0.196 2.885", "H 2.533 1.760 1.256", "H 1.860 -0.230 1.349", "H -0.450 1.818 -0.046", "H -1.683 0.216 -2.128"], "saddle 3": ["N 0.332 1.964 -1.237", "Si 0.955 0.088 -1.252", "O 1.951 0.596 -2.491", "O -0.599 -0.442 -1.551", "N 1.423 0.260 0.481", "Si 3.077 -0.183 0.982", "O 1.600 -1.543 -1.186", "O 0.657 -3.275 0.524", "P -0.615 -2.606 1.194", "O -1.632 -2.301 0.013", "O -1.233 -3.513 2.185", "O -0.152 -1.234 1.766", "O -2.745 1.168 -1.761", "O -1.983 0.642 2.637", "O -1.976 2.375 0.554", "H 1.107 2.611 -1.064", "H -0.402 2.169 -0.537", "H 2.592 -0.057 -2.807", "H -1.359 0.188 -1.675", "H 1.187 1.174 0.878", "H 4.042 0.059 -0.113", "H 3.403 0.684 2.137", "H 3.112 -1.600 1.395", "H 1.625 -2.013 -2.033", "H 1.092 -2.669 -0.162", "H -0.055 2.229 -2.149", "H -1.283 -1.618 -0.640", "H 0.583 -0.552 1.160", "H -3.542 0.624 -1.671", "H -2.649 1.640 -0.897", "H -2.841 0.205 2.751", "H -1.367 -0.076 2.363", "H -2.294 3.237 0.863", "H -2.013 1.770 1.341"], "intermediate 3": ["N -0.239 -2.247 1.275", "Si -0.555 -0.341 1.526", "O -1.688 -0.604 2.708", "O -1.013 -0.130 -0.059", "N -0.941 1.591 1.763", "Si -2.539 2.205 1.173", "O -0.579 -1.915 -2.049", "O 0.577 0.010 -3.547", "P 1.242 1.099 -2.573", "O 2.162 0.397 -1.592", "O 0.011 1.724 -1.750", "O 1.815 2.178 -3.426", "O 1.811 -2.168 -0.868", "O 1.014 -0.165 1.981", "O 2.513 1.676 0.761", "H 0.525 -2.384 0.592", "H -1.048 -2.780 0.937", "H -1.925 -1.512 2.945", "H -0.980 -0.873 -0.710", "H -0.188 2.125 1.310", "H -3.539 1.131 1.298", "H -2.351 2.625 -0.227", "H -2.904 3.360 2.023", "H -1.102 -2.664 -2.373", "H 0.278 -2.278 -1.709", "H 0.111 -0.730 -3.073", "H 0.068 -2.696 2.144", "H -0.377 1.088 -1.093", "H -0.830 1.791 2.764", "H 2.559 -2.705 -1.169", "H 1.545 0.595 1.622", "H 2.012 -1.230 -1.139", "H 2.419 1.263 -0.139", "H 2.132 2.563 0.674"], "saddle 4": ["N 0.118 -2.332 1.246", "Si -0.435 -0.582 1.545", "O -1.580 -0.965 2.636", "O -0.875 -0.161 0.033", "N -1.364 1.880 1.912", "Si -2.863 2.247 1.088", "O -0.676 -1.810 -2.038", "O 0.312 0.267 -3.466", "P 1.232 1.180 -2.521", "O 2.217 0.290 -1.785", "O 0.225 1.825 -1.448", "O 1.778 2.289 -3.352", "O 1.786 -2.245 -1.065", "O 0.899 0.073 2.159", "O 2.884 0.947 0.712", "H 0.834 -2.380 0.487", "H -0.648 -2.958 0.967", "H -2.073 -0.260 3.079", "H -0.907 -0.839 -0.699", "H -0.548 2.372 1.544", "H -3.833 1.164 1.380", "H -2.592 2.318 -0.364", "H -3.471 3.534 1.523", "H -1.296 -2.494 -2.334", "H 0.174 -2.256 -1.802", "H -0.094 -0.518 -3.011", "H 0.538 -2.745 2.086", "H -0.181 1.155 -0.840", "H -1.372 2.033 2.923", "H 2.521 -2.810 -1.343", "H 1.645 0.435 1.583", "H 2.011 -1.316 -1.352", "H 2.662 0.748 -0.240", "H 2.973 1.911 0.757"], "the products' complex": ["N 3.679 -0.152 1.885", "Si 1.796 -0.805 2.132", "O 1.818 -1.104 0.507", "O 2.506 -1.883 3.202", "N -0.493 0.625 -3.132", "Si -0.571 2.360 -2.589", "O 0.168 -1.397 2.373", "O -0.414 -1.013 -0.976", "P -1.805 -1.305 -0.439", "O -2.805 -1.882 -1.397", "O -1.669 -2.293 0.801", "O -2.426 0.051 0.133", "O -0.820 1.768 1.350", "O 1.354 0.729 2.681", "O -2.967 -0.557 -3.770", "H 4.129 0.148 2.755", "H 4.261 -0.902 1.501", "H 0.953 -1.141 0.024", "H 1.874 -2.510 3.582", "H -0.339 -0.028 -2.305", "H -0.630 3.183 -3.812", "H -1.795 2.468 -1.778", "H 0.655 2.604 -1.808", "H -0.260 -1.094 3.186", "H -1.781 0.657 0.609", "H -1.402 0.290 -3.543", "H 3.742 0.629 1.225", "H -0.937 -1.991 1.438", "H -1.329 2.291 1.987", "H -0.062 1.399 1.866", "H 0.247 0.445 -3.821", "H 2.031 1.414 2.767", "H -2.978 -1.048 -2.906", "H -3.728 0.042 -3.731"], "intermediate 4": ["N -0.188 -1.766 1.826", "Si 0.804 -1.161 0.287", "O 2.238 -1.743 0.881", "O -0.233 -2.050 -0.645", "N 1.853 -0.581 -1.268", "Si 3.337 0.399 -0.928", "O -2.889 -0.648 1.834", "O -0.675 2.441 1.606", "P -0.595 1.593 0.374", "O 0.099 2.469 -0.763", "O -1.879 0.987 -0.141", "O 0.446 0.418 0.654", "O -2.213 -0.044 -2.592", "O -1.919 1.217 3.707", "O 0.200 1.058 -3.016", "H -0.198 -2.787 1.920", "H -1.181 -1.458 1.794", "H 2.266 -2.156 1.756", "H -0.148 -2.023 -1.609", "H 1.252 -0.054 -1.931", "H 3.152 1.150 0.325", "H 3.505 1.326 -2.069", "H 4.474 -0.537 -0.847", "H -2.674 -0.056 2.589", "H -2.651 -0.094 1.054", "H 0.191 -1.393 2.703", "H -0.696 0.628 -3.042", "H -2.125 0.284 -1.656", "H -2.165 -1.010 -2.526", "H 2.140 -1.420 -1.788", "H -2.559 1.837 4.086", "H -1.470 1.721 2.979", "H 0.365 1.433 -3.894", "H 0.141 2.022 -1.658"], "saddle 5": ["N -3.118 -0.064 -0.967", "Si -1.567 0.483 -0.055", "O -0.696 0.621 -1.436", "O -2.256 1.832 0.543", "N -1.311 -0.860 0.961", "Si -1.941 -2.467 1.104", "O 2.905 -0.245 -2.774", "O 0.390 1.245 1.074", "P 1.778 1.379 0.489", "O 1.794 1.493 -1.016", "O 2.414 2.673 1.178", "O 2.730 0.221 0.988", "O 0.738 -1.824 -2.062", "O 2.042 -2.179 0.296", "O -0.900 3.046 2.582", "H -2.990 -0.899 -1.550", "H -3.917 -0.249 -0.349", "H 0.219 1.008 -1.391", "H -1.825 2.342 1.271", "H -0.530 -0.679 1.596", "H -2.788 -2.640 2.313", "H -0.818 -3.435 1.195", "H -2.764 -2.768 -0.092", "H 1.521 -1.357 -2.439", "H 3.732 -0.605 -2.419", "H -0.199 2.479 2.181", "H 2.601 0.414 -2.100", "H 3.291 2.925 0.842", "H 0.104 -1.097 -1.898", "H 2.446 -0.719 0.716", "H 1.492 -2.113 -0.530", "H 1.472 -2.601 0.956", "H -0.627 3.957 2.394", "H -3.422 0.682 -1.605"], "saddle 6": ["N 0.580 0.837 -2.953", "Si -0.227 0.049 -1.326", "O -1.434 -0.484 -2.320", "O -0.272 1.552 -0.599", "N 1.275 -0.916 -1.065", "Si 1.098 -2.690 -0.912", "O -3.443 -1.862 -0.945", "O -2.667 -1.333 1.740", "P -1.515 -0.409 1.481", "O -0.404 -0.379 2.518", "O -2.115 1.079 1.318", "O -0.882 -0.732 0.086", "O 0.304 2.108 3.416", "O 2.343 2.313 1.626", "O 1.941 -0.273 1.285", "H 1.467 1.329 -2.794", "H -0.053 1.512 -3.396", "H -2.156 -0.971 -1.855", "H -0.014 2.349 -1.081", "H 1.670 -0.541 0.149", "H -0.084 -3.165 -1.660", "H 2.330 -3.280 -1.482", "H 0.982 -3.045 0.517", "H -3.269 -1.710 0.013", "H -4.345 -1.539 -1.092", "H 0.764 0.119 -3.662", "H -0.012 1.214 3.128", "H -1.523 1.610 0.735", "H -0.447 2.699 3.257", "H 2.050 -0.696 -1.698", "H 3.159 2.542 2.097", "H 1.622 2.372 2.306", "H 1.086 -0.358 1.815", "H 2.191 0.699 1.353"]}, "notes_on_the_results": {"doubts": ["A side branch leads to intermediate 4, with another of the molecules bound to the centre. By our calculation of a like case, in which that molecule is the etchant, breaking the named bond from there, or one like it, is easier than returning to the path. That rival reaction may well be the main one, and the barrier leaves its branch out."]}, "run_times": ["search by a learned potential (OrbMol-v2) plus a model of solvation (34 atoms): 857 s on 32 vCPUs (AMD EPYC).", "convergence of saddles, with the descents to their ends, by B3LYP-D4 in C-PCM water, in PySCF, 11 runs (34 atoms): 572 to 1,512 s each on 16 vCPUs (AMD EPYC, Intel Xeon).", "relaxation of the lowest candidates by B3LYP-D4 in C-PCM water, in PySCF, 7 runs (34 atoms): 67 to 988 s each on 16 vCPUs (AMD EPYC, Intel Xeon).", "vibrations by B3LYP-D4 in C-PCM water, in PySCF, 12 runs (34 atoms): 1,037 to 1,885 s each on 32 vCPUs (AMD EPYC, Intel Xeon).", "def2-TZVPD single points in PySCF, in four functionals in SMD water, and in ωB97M-V also in C-PCM and a vacuum, 15 runs (34 atoms): 929 to 1,687 s each on 8 vCPUs (AMD EPYC, Intel Xeon).", "search by a learned potential (OrbMol-v2) plus a model of solvation, 3 runs (14 to 20 atoms): 58 to 636 s each on 16 vCPUs (AMD EPYC, Intel Xeon).", "relaxation of the lowest candidates by B3LYP-D4 in C-PCM water, in PySCF, 4 runs (3 to 14 atoms): 17 to 165 s each on 4 vCPUs (AMD EPYC).", "vibrations by B3LYP-D4 in C-PCM water, in PySCF, 3 runs (14 to 20 atoms): 113 to 352 s each on 16 vCPUs (AMD EPYC, Intel Xeon).", "relaxation of the lowest candidates by B3LYP-D4 in C-PCM water, in PySCF, 2 runs (20 atoms): 146 to 182 s each on 8 vCPUs (AMD EPYC).", "def2-TZVPD single points in PySCF, in four functionals in SMD water, and in ωB97M-V also in C-PCM and a vacuum, 6 runs (3 to 20 atoms): 18 to 464 s each on 4 vCPUs (AMD EPYC, Intel Xeon).", "search by a learned potential (OrbMol-v2) plus a model of solvation, 3 runs (3 to 10 atoms): 10 to 237 s each on 4 vCPUs (AMD EPYC).", "vibrations by B3LYP-D4 in C-PCM water, in PySCF, 3 runs (3 to 10 atoms): 7 to 106 s each on 4 vCPUs (AMD EPYC)."]}